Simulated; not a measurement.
{"formula": "CuInGa4Se8", "space_group": "P-42m", "property": "relaxed structure and formation energy", "method": {"name": "r²SCAN+rVV10", "program": "dft"}, "notes": ["A learned potential took the relaxation's first steps, and DFT finished it. No distortion of lower symmetry was looked for, except any that an order of spins or orbitals brings, so the crystal may be unstable against one.", "The hull is built from a list of measured and predicted phases of these elements, in the same method. Most of those were relaxed by a learned potential and then loosely by DFT, which in a few left the potential's cell as it was.", "In our tests the cohesive energies of 22 transition metals missed by 0.4 eV per atom on average, and a compound carries its elements' errors in proportion.", "A label such as Se1 counts that element's sites, in the structure's order.", "The formation energy is relative to fcc Cu, fcc In, α-Ga and trigonal Se.", "Our list of phases has no other structure of this formula, so none was compared.", "r²SCAN+rVV10 puts Cu's and Ag's filled d levels too high, so such a compound's gap is typically 0.6 to 1.1 eV too narrow, and can close."], "values": {"formation_energy_eV_per_atom": -0.648, "energy_above_hull_meV_per_atom": 8, "cohesive_energy_eV_per_atom": 3.54, "band_gap_eV": 0.73, "gap_is_direct": false, "least_direct_gap_eV": 0.82, "density_g_per_cm3": 5.35, "volume_Å3_per_atom": 24.15, "magnetic_order": "none", "dimensions_of_bonding": 3, "is_polar": false, "nearest_neighbours_Å": {"Ga–Se": 2.39, "Cu–Se": 2.41, "In–Se": 2.59}, "neighbours": {"Cu": "4 Se at 2.41 Å [CuSe₄ tetrahedron, angles 107 to 115°]", "In": "4 Se at 2.59 Å [InSe₄ tetrahedron]", "Ga": "4 Se (2 at 2.39 and 2 at 2.48 Å) [GaSe₄ tetrahedron, angles 103 to 114°]", "Se1": "2 Ga at 2.48 Å and 1 In at 2.59 Å", "Se2": "2 Ga at 2.39 Å and 1 Cu at 2.41 Å"}, "shortest_distances_of_other_pairs_Å": {"Cu–Ga": 3.84, "Ga–Ga": 3.86}, "lowest_mixture_of_other_formulas": [{"formula": "Ga2Se3", "space_group": "Cc", "share_of_atoms": 0.357, "formation_energy_eV_per_atom": -0.694, "structure_is_from": "the Materials Project"}, {"formula": "InGaSe3", "space_group": "P6_1", "share_of_atoms": 0.357, "formation_energy_eV_per_atom": -0.694, "structure_is_from": "the Materials Project"}, {"formula": "CuGaSe2", "space_group": "I-42d", "share_of_atoms": 0.286, "formation_energy_eV_per_atom": -0.561, "structure_is_from": "the Materials Project"}], "energy_above_that_mixture_meV_per_atom": 8}, "structure": {"cell": {"a": 5.459, "c": 11.344}, "sites": [["Cu", "1a", 0, 0, 0], ["In", "1b", 0.5, 0.5, 0.5], ["Ga", "4m", 0, 0.5, 0.2376], ["Se", "4n", 0.2212, 0.2212, 0.3729], ["Se", "4n", 0.2634, 0.2634, 0.8862]], "relaxed_in": "r²SCAN+rVV10", "before_relaxation": {"source": "a calculated one, made by putting other elements into a structure from the Materials Project or the Crystallography Open Database and relaxing it with the learned potential PET-OMat", "space_group": "P-42m", "cell": {"a": 5.568, "c": 11.509}, "sites": [["Cu", "1a", 0, 0, 0], ["In", "1b", 0.5, 0.5, 0.5], ["Ga", "4m", 0, 0.5, 0.238], ["Se", "4n", 0.2219, 0.2219, 0.373], ["Se", "4n", 0.2613, 0.2613, 0.8856]]}}, "notes_on_the_results": {"notes": ["Through its 4 Se, Cu shares corners with 8 Ga. Through its 4 Se, In shares corners with 8 Ga. Through its 4 Se, Ga shares corners with 2 Cu, 2 In and 4 Ga (Ga–Se–Ga 102 to 108°).", "No moments survive from a start with parallel spins.", "The band gap is indirect, from A to Γ. The least direct gap lies at Γ."], "on_the_method": {"known_error": "On compounds with a large volume per atom in our tests, it missed measured formation enthalpies by 0.06 eV per atom and volumes by 1.7% on average. Its competing phases and elements may have used any of our builds. Put on one zero, their energies agreed within 0.13 meV per atom in nine of ten, but about one magnetic run in fifty ended in another state."}}, "run_times": {"relaxation_and_ground_state": ["The learned potential PET-MAD, first guess at the structure, which DFT may not use (14 atoms): 13 s on 4 vCPUs (AMD EPYC).", "r²SCAN+rVV10 single point, 2 runs (14 atoms): 14 s (128 k-points) and 23 s (32 k-points, spin-polarised) on 4 vCPUs (AMD EPYC).", "r²SCAN+rVV10 relaxation (14 atoms, 64 k-points, 5 steps): 18 s on 16 vCPUs (AMD EPYC).", "r²SCAN+rVV10 single point with band energies (14 atoms, 64 k-points, bands at 63 k-points): 18 s on 16 vCPUs (AMD EPYC).", "r²SCAN+rVV10 single point with band energies (14 atoms, 64 k-points, bands at 20 k-points): 26 s on 4 vCPUs (AMD EPYC).", "Together these used 15 vCPU-minutes."]}}